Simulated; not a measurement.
{"material": "amorphous Hf₆₂Ti₃₈ oxide", "nominal_atomic_percent": {"Hf": 20.67, "O": 66.67, "Ti": 12.67}, "how_its_cells_were_made": "The learned potential PET-MAD-S 1.6 cooled 6 melts of about 102 atoms (starting temperature 4000 to 4500 K) at 87 to 98 K/ps, with its pressure corrected to DFT's, to 45% of their starting temperature, and then to 300 K in a few ps. VASP, in r²SCAN+rVV10 without spin, then relaxed each glass's atoms and volume at 0 K. Springs kept the hot anions from pairing. So fast a quench leaves more disorder than a real glass has, and the composition may really crystallise or unmix.", "cell": "Number 1 of 6. One cell's values scatter about the glass's.", "atoms_in_the_cell": {"Hf": 21, "O": 68, "Ti": 13}, "structure": {"method": "A learned potential's quench, last relaxed in r²SCAN+rVV10 by our DFT code.", "cubic_cell_side_angstrom": 10.743, "positions_angstrom": {"Hf": [[9.47, 4.6, 7.22], [10.41, 0.06, 5.97], [9.71, 9.01, 0.1], [2.69, 6.35, 3.36], [5.86, 0.85, 8.31], [3.63, 2.07, 6.21], [2.7, 9.87, 4.92], [8.13, 2.06, 4.64], [5.56, 6.05, 1.57], [4.79, 1.84, 3.09], [0.92, 2.83, 3.57], [0.46, 5.23, 1.26], [1.84, 0.23, 8.58], [6.54, 9.99, 5.15], [10.64, 7.02, 5.5], [9.54, 1.76, 9.21], [2.16, 8.01, 0.21], [8.09, 6.0, 9.96], [0.49, 8.89, 2.87], [8.16, 3.82, 1.91], [8.05, 7.75, 2.72]], "O": [[0.24, 7.43, 10.3], [3.23, 8.96, 6.6], [8.74, 6.32, 6.04], [9.87, 7.47, 3.69], [5.63, 1.31, 10.37], [6.93, 4.56, 0.29], [5.74, 2.06, 6.59], [4.59, 3.21, 4.51], [5.59, 3.31, 8.87], [2.12, 4.26, 8.4], [8.43, 0.03, 5.5], [8.4, 1.68, 2.62], [10.33, 3.33, 8.37], [3.5, 2.71, 10.63], [6.11, 8.07, 2.2], [6.88, 7.38, 7.99], [10.19, 3.96, 2.63], [1.68, 9.04, 9.04], [4.71, 9.17, 4.27], [2.09, 5.97, 10.71], [9.44, 8.84, 8.86], [4.42, 4.89, 0.28], [1.32, 3.63, 0.4], [1.16, 7.08, 2.0], [4.9, 10.7, 1.91], [2.92, 0.29, 10.58], [3.73, 7.21, 1.8], [0.73, 10.24, 4.32], [3.73, 1.08, 8.05], [5.04, 6.9, 5.94], [3.91, 4.09, 6.74], [1.84, 0.44, 6.44], [7.45, 5.87, 2.44], [1.93, 3.07, 5.47], [7.28, 8.12, 4.76], [1.76, 4.7, 2.96], [5.86, 9.81, 9.44], [0.48, 1.45, 2.01], [5.94, 10.1, 6.93], [9.09, 0.14, 10.57], [10.55, 0.5, 7.91], [1.5, 6.7, 7.17], [2.63, 9.34, 2.8], [9.74, 6.23, 8.5], [9.38, 5.19, 0.52], [6.42, 4.94, 6.15], [9.13, 2.55, 0.38], [10.56, 8.72, 6.51], [2.96, 5.78, 5.36], [7.77, 4.68, 8.44], [0.82, 9.43, 0.94], [0.83, 1.34, 10.0], [1.61, 7.75, 4.49], [4.11, 8.73, 10.74], [9.32, 9.57, 2.22], [10.25, 1.88, 4.78], [4.67, 5.59, 3.41], [4.03, 7.13, 8.55], [6.21, 6.91, 10.46], [2.77, 2.12, 2.49], [7.68, 1.73, 8.42], [8.45, 7.62, 0.67], [7.61, 3.73, 3.82], [5.92, 2.89, 1.79], [8.32, 3.16, 6.37], [3.76, 0.79, 4.67], [0.22, 4.98, 5.84], [6.38, 0.97, 4.11]], "Ti": [[0.07, 7.8, 8.46], [2.75, 4.38, 10.11], [4.45, 8.96, 2.5], [6.72, 3.48, 7.41], [4.66, 10.54, 0.08], [3.36, 7.25, 6.86], [4.77, 4.92, 5.24], [9.51, 1.05, 1.42], [6.95, 6.84, 6.24], [2.02, 1.81, 0.68], [5.43, 3.26, 10.7], [1.98, 4.63, 6.62], [5.52, 7.98, 9.2]]}}, "density": {"method": "The volume that VASP's r²SCAN+rVV10 gave after the learned potential's quench.", "known_error": "It was 4% from the measured density (root mean square) in 45 oxide glasses and dense films.", "g_per_cm3": 7.31}, "thermal_conductivity": {"method": "Calculated by the harmonic theory of Allen and Feldman, in r²SCAN+rVV10 without spin, by our plane-wave PAW DFT code. That relaxed the cell's atoms again at its volume, to 0.003 eV/Å, and found its force constants by perturbation theory, at 500 eV and Γ. They were interpolated to 4×4×4 wavevectors, with the long-ranged forces of the Born charges. A mode's diffusivity sums its couplings to the others by the heat flux, and we gave that sum's delta function a Gaussian's standard deviation of 1.1 meV, which is four spacings of the lower half of the modes. The modes have Bose–Einstein statistics, and the structure is frozen at every temperature. Anharmonicity, the long free paths of sound waves, any electrons' heat and a film's interfaces are left out.", "known_error": "It usually reads low, and it failed its check on films. For about 55 bulk oxide glasses at room temperature, it gave a median 0.8 of the measured value, and 0.65 to 1.1 for eight in ten. About a quarter of those were measured as diffusivities, which we multiplied by our own heat capacities. For 19 oxide and nitride films the median was 0.8 too, but that range was 0.5 to 1.6, and it predicted the changes between one laboratory's films no better than assuming none. In–Zn and In–Ga–Zn oxides read 0.45 to 0.75, and no oxide of Hf or Zr could be checked. Other temperatures are nearly unchecked, and the cold values can be much lower still, as Si₃N₄'s was at 100 K.", "at_300_k_w_per_m_k": 0.845, "along_x_y_and_z_at_300_k_w_per_m_k": [0.831, 0.83, 0.875], "by_temperature_w_per_m_k": {"100 K": 0.39, "150 K": 0.553, "200 K": 0.68, "250 K": 0.776, "300 K": 0.845, "400 K": 0.935, "500 K": 0.986, "600 K": 1.02}}, "dielectric_response": {"method": "Perturbation theory in r²SCAN+rVV10 by our DFT code, on a shifted 2×2×2 mesh, with the ions' part from the harmonic modes at Γ. One soft mode can dominate that part in a cell.", "known_error": "These weren't themselves checked against measurements. In 356 oxide cells both constants were a median 2% above those of a method in VASP, whose static constant erred by about 25% against measured oxides. That one was 1.6 to 1.8 times too high for five of nine films with much La or Zr, and only 0.4 to 0.6 of the four highest measured constants, those of Nb₂O₅, SrTa₂O₆, LaLuO₃ and a bismuth borate.", "electronic_dielectric_constant": 4.72, "static_dielectric_constant": 22.5, "mean_born_charges_e": {"Hf": 5.15, "O": -2.53, "Ti": 4.93}}, "run_times": ["r²SCAN+rVV10 relaxation, perturbation theory with a field and Allen–Feldman sums in our DFT code (102 atoms): 1,398 s on 16 vCPUs (AMD EPYC)."]}